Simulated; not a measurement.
{"formula": "Cd3ZnTe4", "space_group": "I-42m", "property": "point defect", "of": {"defect": "Ce on Cd's site", "site": ["Cd", "2a", 0, 0, 0]}, "method": {"name": "r²SCAN+rVV10 supercell at one k-point, searched from several starting structures in PBEsol, corrected for its size, and set against HSE06's band edges", "program": "VASP 6.6.1, with our DFT code for the band edges and the permittivity, and pydefect 0.10.1 for the correction", "known_error": "Levels of a 4f shell weren't checked against measurement, but in r²SCAN Eu's lay 1.1 and 2.9 eV nearer the valence band, in two crystals, than an empirical model of spectra puts them; formation energies were 0.5 eV off for Schottky and Frenkel pairs, nearly all in halides, and a like calculation of neutral oxygen vacancies was 0.8 eV off."}, "notes": ["Where Ce has a partly filled d or f shell, its levels are less sure, since r²SCAN misplaces such a shell. Spin–orbit coupling is left out, though it is strong in the f shell of Ce.", "Only the nearest neighbours are listed, so longer bonds may be left out.", "The remaining notes are on the crystal's structure and ground state.", "The gap in r²SCAN+rVV10 is typically 20 to 30% too narrow, by our tests.", "With spin–orbit coupling a gap in r²SCAN+rVV10 is usually too narrow, so it needn't be nearer the real one than the gap without."], "caution": "Some of these results are doubtful; see the notes after them.", "values": {"host_band_gap_eV": 1.71, "stable_charges": [1, 0], "further_charges_may_be_stable": true, "transition_levels": [{"charges": "+1/0", "above_valence_band_eV": null, "below_conduction_band_eV": null}], "formation_energy_with_fermi_level_at_valence_band_top_eV": {"+2": 1.13, "+1": 0.53, "0": null}, "formation_energy_with_fermi_level_in_mid_gap_eV": 1.39, "growth_for_these_energies": {"favours_the_defect": "most", "chemical_potentials_from_elements_at_0_K_eV": {"Ce": -2.8, "Cd": 0.0}, "in_equilibrium_with": ["elemental Cd", "solid ZnTe from the Materials Project", "solid Ce₂Te₃ from the Materials Project"]}, "unpaired_electrons": {"+1": 1}}, "structure": {"cell": {"a": 6.409, "c": 12.79}, "sites": [["Cd", "2a", 0, 0, 0], ["Cd", "4d", 0, 0.5, 0.25], ["Zn", "2b", 0, 0, 0.5], ["Te", "8i", 0.2377, 0.2377, 0.3803]], "relaxed_in": "r²SCAN+rVV10", "starting_structure": "a calculated one from the Alexandria database"}, "ground_state": {"method": "r²SCAN+rVV10", "program": "our DFT code", "energy_above_hull_meV_per_atom": 4, "magnetic_order": "none"}, "notes_on_the_results": {"notes": ["Charges from +2 to 0 were calculated, in a supercell of 48 atoms whose images lie 12.0 Å apart. There, at one mean-value k-point, away from Γ, VASP relaxed nine defect structures with PBEsol, and then, with r²SCAN+rVV10, the best at each charge that the defect held. A relaxation stops, often at its first step in the second functional, once it is predicted to gain under 4 meV more in the first or 8 meV in the second, and that gain is counted. One that runs out of steps may have up to 50 meV left. The size correction (after Kumagai and Oba) uses a static permittivity of 10.4 to 10.5 by axis. Of two sites it is on the one that is lowest at a charge of +2, by 0.07 eV in PBEsol. Its other charges were started only there, and on another site its levels may differ.", "Aligned by the mean electrostatic potential, HSE06's valence-band top lies 0.23 eV below r²SCAN+rVV10's, and its conduction-band bottom 0.19 eV above r²SCAN+rVV10's, whose gap is 1.29 eV with the supercell's settings. These values leave out spin–orbit coupling, which narrows the ground state's gap by 0.27 eV. Unless it is said below, a deep level stays put while those edges move, so its depth changes by that edge's shift.", "The level (+1/0) isn't given: a further electron may well be held like the one before it, but this method can't show how deeply. It isn't known whether the defect can turn negative.", "At a charge of +1, with one unpaired electron and 96% of the atoms' spin on one Ce, it has 4 Te at 3.04 Å, where Cd had 4 Te at 2.83 Å.", "These energies put the crystal 4 meV per atom above its competing phases of other formulas, which is within the functional's error, so it is taken as level with them, which narrows the chemical potentials' range or fixes them.", "These further numbers aren't settled. By r²SCAN+rVV10's own states, at +2, +1 and 0, (+1/0) lies 0.18 eV inside the conduction band.", "These numbers aren't settled, and are only for information. With the Fermi level at the valence-band top, the formation energy came out at 2.23 eV or less at a charge of 0. A bound isn't a run's energy, but that of the next charge with a weakly bound carrier added."]}, "run_times": {"this_property": ["Our DFT code, r²SCAN single point, 2 runs (8 atoms): 5 s (32 k-points) and 12 s (147 k-points) on 4 vCPUs (Intel Xeon).", "Our DFT code, r²SCAN single point with band energies, 3 runs (8 atoms): from 6 s (32 k-points, bands at 3 k-points) to 19 s (32 k-points, bands at 39 k-points) on 4 vCPUs, summing to 40 s.", "Our DFT code, HSE06 single point (8 atoms, 75 k-points): 46 s on 16 vCPUs (Intel Xeon).", "Our DFT code, r²SCAN DFPT Γ-point phonons, permittivity and Born charges with their ground state (8 atoms, 5×5×5 k-mesh, 7×7×7 k-mesh for the density and further k-points of its own for the field's response): 4.1 min on 4 vCPUs (Intel Xeon 6975P-C).", "pydefect, finite-size charge corrections, 6 runs: 2 to 3 s each on 4 vCPUs (AMD EPYC), summing to 13 s.", "Its runs, timed or not, include those on the perfect crystal, and any on an element, but not those behind its hull of competing phases."]}}